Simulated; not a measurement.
{"formula": "Ca3Ag4Al7", "space_group": "C2/m", "property": "plasma frequency and Fermi velocity", "method": {"name": "r²SCAN", "program": "The DFT code and BoltzTraP2 26.3.1", "known_error": "In our tests on 28 metals, its plasma frequencies missed the measured ones by 13% in the median and were mostly too high, most of all in the magnets Fe and FeSn, at 1.7 and 2.6 times the measured."}, "notes": ["BoltzTraP2 interpolated the bands from 1566 irreducible k-points. The sums over the Fermi surface are at 300 K, without spin–orbit coupling. The plasma frequency is Drude's, unscreened. All electrons are taken to have one mean free path λ, which isn't calculated. Correlations that make electrons heavier are left out."], "values": {"plasma_frequency_eV": 3.99, "rms_fermi_velocity_1e5_m_per_s": 5.77, "resistivity_times_mean_free_path_1e-16_ohm_m2": 19.4, "lowest_plasma_frequency_eV": 3.26, "highest_plasma_frequency_eV": 4.99, "resistivity_times_mean_free_path_along_best_axis_1e-16_ohm_m2": 13.5, "resistivity_times_mean_free_path_along_worst_axis_1e-16_ohm_m2": 25.7}, "structure": {"cell": {"a": 16.029, "b": 4.401, "c": 9.704, "beta": 125.08}, "sites": [["Ca", "2a", 0, 0, 0], ["Ca", "4i", 0.3042, 0, 0.3077], ["Ag", "4i", 0.1217, 0, 0.8407], ["Ag", "4i", 0.3379, 0, 0.7119], ["Al", "2c", 0, 0, 0.5], ["Al", "4i", 0.1378, 0, 0.4144], ["Al", "4i", 0.3237, 0, 0.9773], ["Al", "4i", 0.4988, 0, 0.7006]], "relaxed_in": "r²SCAN", "starting_structure": "a calculated one from the Alexandria database"}, "ground_state": {"method": "r²SCAN", "program": "dft", "energy_above_hull_meV_per_atom": 35, "magnetic_order": "none"}, "notes_on_the_results": {"notes": ["The plasma frequency is 4.99 eV along b, 3.49 at 21° from [101] and 3.26 at 12° from [10−1], with a root mean square of 3.99. On their own k-mesh, these sums have 0.37 states per eV and atom at the Fermi level.", "The resistivity times λ is 13.5 × 10⁻¹⁶ Ω m² along b, 24.0 at 7° from the normal to the bc plane and 25.7 at 7° from c, with a harmonic mean of 19.4."]}, "run_times": {"this_property": ["r²SCAN single point with band energies, 8 runs (14 atoms, 160 k-points): from 13 s (bands at 85 k-points) to 36 s (bands at 783 k-points) on 16 vCPUs (AMD EPYC), summing to 3.1 min.", "BoltzTraP2, band interpolation and Boltzmann transport, 4 runs (14 atoms, 8 bands): from 4 s (85 irreducible k-points) to 15 s (1,566 irreducible k-points) on 4 vCPUs (Intel Xeon), summing to 30 s.", "Together these used 51 vCPU-minutes."]}}